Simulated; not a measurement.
{"formula": "Tl3Y2USe6", "space_group": "C2/m", "property": "effective masses", "method": {"name": "r²SCAN+rVV10 without spin–orbit coupling or phonons, as the bare bands' conductivity masses, averaged over each edge's carriers at 300 K", "program": "The DFT code and BoltzTraP2 26.3.1", "known_error": "We have no test on magnets or on bands as narrow as its holes', whose masses depend strongly on the functional, and whose real carriers often hop as small polarons."}, "notes": ["A carrier's mass is the harmonic mean over directions.", "The distance to the next band is the least at one k-point, among the states within 0.1 eV of the edge.", "The masses are averaged over magnetic domains.", "The moments are held in their order, which a real crystal may have lost at 300 K. Another order, even of nearly the same energy, can halve or double a heavy mass.", "Values are capped at 50 mₑ. A heavier mass is only rough, and the interpolation's noise can make it far too light.", "In reality an actinide's 5f bands are much changed by spin–orbit coupling and by correlation, which are left out, so the figures for any edge that is made of them are only a rough guide.", "The remaining notes are on the crystal's structure and ground state.", "A partly filled 5f shell has several states in r²SCAN, and a calculation can end in one that is up to 0.1 eV per atom above the lowest, with another gap and another ranking of the magnetic orders.", "The ground state's moments on uranium are the spins alone, without the orbital moments that spin–orbit coupling brings. The real moments on uranium, and their order, may be quite different, or they may vanish.", "r²SCAN puts the filled 5f levels of uranium too high and the empty ones too low, so the real gap may be much wider than r²SCAN's.", "r²SCAN+rVV10 can choose the wrong magnetic order, or give one to a crystal that really has none."], "caution": "Some of these results are doubtful; see the notes after them.", "values": {"electron_mass_mₑ": 0.96, "electron_masses_by_direction_mₑ": {"along a": 0.67, "along b": 0.7, "normal to the ab plane": 5.4}, "electron_density_of_states_mass_mₑ": 3.1, "effective_density_of_conduction_states_at_300_K_per_cm3": 1.4e+20, "distance_to_the_next_conduction_band_of_its_spin_eV": 0.03, "hole_mass_mₑ": 39, "hole_masses_by_direction_mₑ": {"along b": 31, "at 5° from a": 32, "at 5° from the normal to the ab plane": "over 50"}, "hole_density_of_states_mass_mₑ": 16, "effective_density_of_valence_states_at_300_K_per_cm3": 1.7e+21, "distance_to_the_next_valence_band_of_its_spin_eV": 0.0}, "structure": {"cell": {"a": 7.237, "b": 12.53, "c": 8.078, "beta": 107.37}, "sites": [["Tl", "2a", 0, 0, 0], ["Tl", "4g", 0, 0.3348, 0], ["Y", "4h", 0, 0.1668, 0.5], ["U", "2d", 0, 0.5, 0.5], ["Se", "4i", 0.229, 0, 0.707], ["Se", "8j", 0.2395, 0.33, 0.7085]], "relaxed_in": "r²SCAN+rVV10", "starting_structure": "a calculated one from the Alexandria database"}, "ground_state": {"method": "r²SCAN+rVV10", "program": "dft", "energy_above_hull_meV_per_atom": 8, "magnetic_order": "antiferromagnetic", "kind_of_order_is_decided_in_this_method": false}, "notes_on_the_results": {"notes": ["Holes: 31.2 mₑ along b, 31.6 at 5° from a and 76 at 5° from the normal to the ab plane, with a harmonic mean of 39.0. Their density-of-states mass, with all bands and valleys, is 16.4 mₑ. At the edge's own wavevector, the next band of its spin lies 0.02 eV lower. Among the states within 0.1 eV of the edge, that vertical distance falls to zero.", "The gap of these bands, 0.76 eV, is well under HSE06's, 1.60, so their edges may be other states than the real ones, or have other shapes.", "The magnetic cell is twice as large as the crystal's primitive cell. That folds the bands, so the next band can be the same one, brought from another wavevector.", "The remaining notes are on the crystal's structure and ground state.", "The magnetic order is undecided, since the lowest states are too close to rank with confidence.", "The gap depends on the order: in r²SCAN+rVV10 and on the same k-points, another state, with a net moment of 3.0 μB per formula unit, has a gap that is 0.10 eV narrower.", "The ground state's band edges weren't searched for again with spin–orbit coupling, so its gap with that may be too wide."]}, "run_times": {"this_property": ["r²SCAN+rVV10 single point with band energies, 6 runs (24 atoms, 72 k-points, spin-polarised): from 1.7 min (bands at 46 k-points) to 9.9 min (bands at 295 k-points) on 16 vCPUs, summing to 31 min.", "BoltzTraP2, band interpolation and Boltzmann transport (24 atoms, 22 bands, 706 irreducible k-points): 33 s on 4 vCPUs (AMD EPYC).", "Together these used 8.3 vCPU-hours."]}}